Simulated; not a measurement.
{"formula": "Cu2Ge", "space_group": "I4/mmm", "property": "optical response and colour of a metal", "method": {"name": "r²SCAN", "program": "dft", "known_error": "In our tests on 21 metals, its reflectance near 633 nm missed the measured one by 4 percentage points in the median, but by 19 to 28 in copper, TiN and AuAl₂, and in an earlier test by 38 in VN."}, "notes": ["The spectrum is that of independent particles, without local fields or spin–orbit coupling. The free electrons' damping isn't calculated, but taken as 0.1 eV. The transitions between bands are smeared by 0.1 eV, and their lifetimes, which would smooth peaks and dips, are left out.", "A reflectance is a flat surface's at normal incidence, and the colour is that of its mirror reflection in daylight. They and ε are means over polarisations. The film is free-standing and has that mean ε, and the sunlight is AM1.5G. The sphere is far smaller than the wavelength, and a value for a range is a mean over photon energy.", "r²SCAN puts the filled d bands of Cu too high, so any transitions from them begin too low, in a true metal by some tenths of an eV.", "The lowest plasmon is taken as the first energy at which ε₁ rises through zero with an ε₂ under 2, or under 5 if that zero is sharp. The strongest peak of energy loss can lie far higher. Over 8 eV ε₁ often grazes zero, so the plasmon can be many eV wide, and another zero could have counted. Its energy hasn't been tested against measurement."], "caution": "The crystal's structure or ground state is in some doubt; see the notes after the results.", "structure": {"cell": {"a": 3.237, "c": 7.543}, "sites": [["Cu", "4e", 0, 0, 0.3301], ["Ge", "2a", 0, 0, 0]], "relaxed_in": "r²SCAN", "starting_structure": "a calculated one from the Alexandria database"}, "values": {"unscreened_plasma_energy_of_free_electrons_eV": 8.41, "least_unscreened_plasma_energy_over_polarisations_eV": 6.92, "polarisation_of_plasmon_and_onset": "across c", "lowest_plasmon_eV": 17.87, "interband_onset_eV": null, "reflectance_percent": {"450 nm": 58, "550 nm": 62, "633 nm": 63, "650 nm": 64}, "permittivity_at_633_nm": {"ε1": -10, "ε2": 15}, "interband_ε2": {"0.5 eV": 43, "0.75 eV": 44, "1 eV": 23, "1.25 eV": 14, "1.5 eV": 12, "2 eV": 14, "3 eV": 14, "5 eV": 8.6}, "plasmonic_quality_−ε1/ε2_at_633_nm": 0.67, "colour_CIELAB": {"L*": 83, "a*": 0, "b*": 3, "C*": 3}, "sunlight_absorbed_by_an_opaque_piece_percent": 27, "daylight_through_a_10_nm_film_percent": 27, "width_of_hyperbolic_range_eV": 0.0, "absorption_of_a_small_sphere_in_water_um2_per_um3": {"400 to 700 nm": 14, "700 to 1350 nm": 4.2}, "mean_interband_ε2_from_800_to_2500_nm": 26}, "ground_state": {"method": "r²SCAN", "program": "dft", "energy_above_hull_meV_per_atom": 116, "magnetic_order": "none"}, "notes_on_the_results": {"notes": ["The DFT code found the electrons' ground state again for the spectrum, with its own PAW datasets, at the structure that an earlier build had relaxed. The spectrum's ε₁ includes, at each photon energy, the part from the empty bands above those that are summed, and from the atoms' cores where their datasets allow that.", "The free electrons' plasma energy is 8.41 eV (9.1 across c and 6.9 along c). The plasmon is given for light polarised across c, where the crystal conducts best. With the transitions between bands, the lowest plasmon lies at 17.87 eV, where that polarisation's ε₁ rises through zero and ε₂, with the free electrons' part, is 0.60.", "For light polarised across c, the ε₂ of the transitions between bands is already over 1 at 0.3 eV, the lowest energy that is looked at, so no onset is given. A clear window, in which it stays under 1 just above the plasmon, is looked for only where the plasmon lies under 5 eV.", "At 633 nm, by axis, ε is −16 + 16i across c and 2.5 + 12i along c. Depending on the polarisation, it reflects 73% across c and 42% along c, a contrast of 31 points.", "The absorption of a small sphere of it in water has no strong, clear peak between 0.5 and 5 eV, but rises to 62 μm² per μm³ by 5 eV. The sphere's plasmon needs ε₁ near −3.5 and a small ε₂.", "From 1.78 eV to 3.38 eV, ε₁ is negative for one polarisation and positive for another. But to count as hyperbolic it has to be larger in size than ε₂ in both, and no such range is 0.05 eV wide. Within that stretch it comes nearest at 2.67 eV, where ε is −9.2 + 12i across c and 6.8 + 16i along c.", "The remaining notes are on the crystal's structure and ground state.", "Another structure of this formula, one from Alexandria in space group P4/nmm, lies 35 meV per atom below the crystal."]}, "run_times": {"this_property": ["r²SCAN single point with independent-particle optics (3 atoms, 1,600 k-points, 15 empty bands, k·p interpolation between 800 of the k-points): 46 s on 16 vCPUs (Intel Xeon)."]}}